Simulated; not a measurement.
{"formula": "CuCrHfS4", "space_group": "Imma", "property": "surface energy and band edges", "of": {"face": "(0 0 1)", "terminations": ["Cu, with Cr2S4 at 1.21 Å beneath it as cut", "Hf2S4, with Cu at 1.31 Å beneath it as cut"]}, "method": {"name": "r²SCAN on a slab, with HSE06 for the band edges that are marked so", "program": "dft", "known_error": "Magnets with a gap are untested, and on ten faces of other crystals ionisation energies were on average 0.8 eV too low in r²SCAN and 0.4 eV off in HSE06, and up to 1.7 and 1.1 too low."}, "notes": ["The slab was started in the crystal's magnetic order, and no other was tried at the face.", "The band edges are the crystal's own, and leave out the face's states in the gap, which either side may hold.", "The moments are sizes, for each element's outermost atoms, however deep those lie. Each is within a sphere whose radius is about 0.4 of its atom's shortest bond, so a change in that bond at the face changes the value by that alone.", "The cut breaks 3.9 Cr–S (2.45 Å), 3.9 Cu–S (2.28 Å) and 3.9 Hf–S (2.53 Å) bonds per nm², for the two new faces together.", "The slab's two sides differ, so its energy and stress are their means, and any pair of numbers is in the order of the terminations.", "The slab's atoms weren't shaken in DFT, so any distortion that orders the orbitals at the face may have been missed. In our tests with a U on six faces whose ions have a choice of orbitals, shaking lowered two surface energies, by 12 and 23%.", "The slab is bare and stoichiometric. A learned potential (PET-OMat) chose its cut and starting positions, from which r²SCAN relaxed it, with its middle held. A reconstruction may have been missed.", "The values leave out spin–orbit coupling.", "The remaining notes are on the crystal's structure and ground state.", "r²SCAN can choose the wrong magnetic order, or give one to a crystal that really has none."], "caution": "Some of these results are doubtful; see the notes after them.", "values": {"mean_surface_energy_J_per_m2": 0.67, "ionisation_energy_eV": [5.43, 5.39], "electron_affinity_eV": [4.95, 4.91], "ionisation_energy_hse06_eV": [5.93, 5.86], "electron_affinity_hse06_eV": [4.82, 4.75], "filled_surface_states_above_valence_top_eV": 0.21, "mean_tensile_surface_stress_averaged_over_directions_N_per_m": 0.2, "outer_atoms_move_out_from_slab_middle_A": [{"Cu": -1.27}, {"S": 0.05, "Hf": -0.29}], "moment_within_spheres_of_topmost_atoms_μB": [{"Cr": 2.68}, {"Cr": 2.75}], "their_moment_within_spheres_in_the_crystal_μB": [{"Cr": 2.76}, {"Cr": 2.76}]}, "structure": {"cell": {"a": 7.211, "b": 7.183, "c": 10.086}, "sites": [["Cu", "4e", 0, 0.25, 0.6201], ["Cr", "4a", 0, 0, 0], ["Hf", "4c", 0.25, 0.25, 0.25], ["S", "8h", 0, 0.0028, 0.2425], ["S", "8i", 0.2301, 0.25, 0.9995]], "relaxed_in": "r²SCAN", "starting_structure": "a calculated one from the Materials Project", "slab": {"atoms": 84, "thickness_A": 30.3, "surface_cell": {"a": 7.18, "b": 7.21, "gamma": 90.0}}}, "ground_state": {"method": "r²SCAN", "program": "dft", "energy_above_hull_meV_per_atom": 0, "magnetic_order": "antiferromagnetic"}, "notes_on_the_results": {"notes": ["Relaxing moves Cu atoms by up to 1.3 Å, so the values are of a face that has rearranged, and may no longer end as it was cut.", "The remaining notes are on the crystal's structure and ground state.", "Without a U, the gap in r²SCAN of a compound with moments on an open d shell can be several times too narrow."]}, "run_times": {"this_property": ["The learned potential PET-OMat, first guess at the structure, which DFT may not use (28 atoms): 15 s on 4 vCPUs (AMD EPYC).", "The learned potential PET-OMat, screening and relaxations of candidate slabs, 4 runs: from 68 s (at most 96 atoms, 1 face) to 5.3 min (at most 168 atoms, 5 faces) on 16 vCPUs (AMD EPYC), summing to 12 min.", "r²SCAN single point, 17 runs (spin-polarised): from 24 s (28 atoms, 72 k-points) to 10 min (84 atoms, 36 k-points, cell with vacuum) on 16 vCPUs (AMD EPYC), summing to 46 min.", "r²SCAN relaxation in a fixed cell, 7 runs (spin-polarised, cell with vacuum): from 1.9 min (56 atoms, 16 k-points, 5 steps) to 7.5 min (84 atoms, 9 k-points, 8 steps) on 16 vCPUs (AMD EPYC), summing to 32 min.", "r²SCAN single point with band energies, 3 runs (spin-polarised): from 18 s (28 atoms, 32 k-points, bands at 1 k-point) to 5.9 min (84 atoms, 9 k-points, bands at 14 k-points, cell with vacuum) on 16 vCPUs (AMD EPYC), summing to 11 min.", "r²SCAN single point with band energies (28 atoms, 18 k-points, bands at 1 k-point, spin-polarised): 31 s on 4 vCPUs (AMD EPYC).", "HSE06 single point, 4 runs (spin-polarised): from 84 s (28 atoms, 18 k-points) to 15 min (56 atoms, 6 k-points, cell with vacuum) on 16 vCPUs (AMD EPYC), summing to 34 min.", "Together these used 36 vCPU-hours.", "These runs were for 4 cuts of its faces together."]}}